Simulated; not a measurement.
{"formula": "HfS2", "space_group": "P-3m1", "property": "point defect", "of": {"defect": "Zr on Hf's site"}, "method": {"name": "HSE06 supercell at one k-point, with the atoms held where r²SCAN+rVV10 left them after a search in PBEsol, and corrected for its size", "program": "VASP 6.6.1, with our DFT code for the band gap and the permittivities, and pydefect 0.10.1 for the correction", "known_error": "This sort of defect wasn't checked systematically, but donors' levels deeper than 0.1 eV were 0.3 eV from measured ones on average, and anion vacancies' 0.5 eV."}, "notes": ["Charges from +2 to −2 were calculated, in a supercell of 54 atoms whose images lie 10.9 Å apart. There, at one mean-value k-point, away from Γ, VASP relaxed 14 defect structures with PBEsol, and then, with r²SCAN+rVV10, the best at each charge that the defect held. A relaxation stops, often at its first step in the second functional, once it is predicted to gain under 4 meV more in the first or 8 meV in the second, and that gain is counted. One that runs out of steps may have up to 50 meV left. The size correction (after Kumagai and Oba) uses a static permittivity of 5 to 36 by axis.", "VASP then ran HSE06 on one of the defect's structures and on the perfect cell, with the atoms held. Those are the states that were stable in r²SCAN or might become so, and the hybrid hasn't tested any other charge. The valence-band top is the perfect cell's highest level, moved by r²SCAN's step from its k-point to the true top, and the gap of 1.9 eV is HSE06's by our DFT code. These values leave out spin–orbit coupling, which hardly changes the ground state's gap.", "Where Zr has a partly filled d or f shell, its levels are less sure, since its structures and spins are r²SCAN's, and a hybrid too can misplace such a shell.", "An electron that might trap itself beside it wasn't sought. Only the nearest neighbours are listed, so longer bonds may be left out.", "The remaining notes are on the crystal's structure and ground state.", "A crystal with this formula and space group has been made, but this one began from another, predicted structure, and needn't have the same arrangement of atoms.", "The gap in r²SCAN+rVV10 is typically 20 to 30% too narrow, by our tests."], "caution": "The crystal's structure or ground state is in some doubt; see the notes after the results.", "values": {"host_band_gap_eV": 1.86, "stable_charges": [0], "transition_levels": []}, "structure": {"cell": {"a": 3.63, "c": 5.88}, "sites": [["Hf", "1a", 0, 0, 0], ["S", "2d", "1/3", "2/3", 0.2446]], "relaxed_in": "r²SCAN+rVV10", "starting_structure": "a guess, made by putting other elements into another crystal's structure, and relaxing or resizing it with learned potentials"}, "ground_state": {"method": "r²SCAN+rVV10", "program": "our DFT code", "energy_above_hull_meV_per_atom": 0, "magnetic_order": "none"}, "notes_on_the_results": {"notes": ["The defect is neutral at every Fermi level, with no level found in the gap. No positive state was found to be stable in the gap. No negative state was found to be stable in the gap.", "Counting from the valence-band top, the study from r²SCAN+rVV10's energies, in the same gap, has no level in the gap.", "At a charge of 0, it has 6 S at 2.57 Å, where Hf had 6 S at 2.54 Å.", "The remaining notes are on the crystal's structure and ground state.", "The crystal's relaxation began in space group P-3m1 with 9 atoms in the primitive cell, and ended within 0.03 Å of a smaller cell in that group.", "Only estimates put some other structures of this formula higher, so one may still be lower. They rest on stored DFT results in our DFT code's r²SCAN, shifted by a fit to the scale of our DFT code's r²SCAN+rVV10. Only the shift depends on structures that a learned potential relaxed."]}, "run_times": {"this_property": ["Our DFT code, r²SCAN single point, 2 runs (3 atoms): 4 s (196 k-points) and 5 s (700 k-points) on 4 vCPUs (AMD EPYC).", "Our DFT code, r²SCAN single point with band energies, 3 runs (3 atoms): from 6 s (196 k-points, bands at 119 k-points) to 6 s (320 k-points, bands at 4 k-points) on 4 vCPUs (AMD EPYC), summing to 18 s.", "Our DFT code, HSE06 single point with band energies (3 atoms, 288 k-points, bands at 4 k-points): 49 s on 16 vCPUs (Intel Xeon).", "Our DFT code, r²SCAN DFPT Γ-point phonons, permittivity and Born charges with their ground state (3 atoms, 288 k-points, further k-points of its own for the field's response): 27 s on 4 vCPUs (AMD EPYC).", "pydefect, finite-size charge corrections, 16 runs: 2 to 4 s each on 4 vCPUs, summing to 51 s.", "Its runs, timed or not, include those on the perfect crystal, and the semilocal search for the defect's structures."]}}